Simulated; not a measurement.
{"formula": "MgAg2Zn", "space_group": "Fm-3m", "property": "Seebeck coefficient against doping and temperature", "of": {"carriers": "holes"}, "method": {"name": "Boltzmann equation at a constant relaxation time, on HSE06's bands with spin–orbit coupling, as our own script fitted them to its levels and r²SCAN's", "program": "The DFT code and BoltzTraP2 26.3.1", "known_error": "In our tests on five undoped semimetals at 300 K, it had the wrong sign in two, and missed the measured coefficients by 8 to 79 μV/K, while it gave another, Fe₂VAl, a false gap of about 1 eV. In later tests with the DFT code on ScAs and WSi₂, whose bands overlap by over 1 eV, it had the right signs, and missed their small coefficients by up to 7 μV/K. Our only test on a doped crystal whose bands overlap by over 0.1 eV in r²SCAN was Cu₃SbSe₄, which is really a semiconductor, and there it missed measured coefficients by up to 370 μV/K."}, "notes": ["Each mass is that of one parabolic band with as many holes and the same conductivity or Seebeck coefficient. Those are of the holes alone, and count the undoped crystal's own among them. The Seebeck mass is null where no such band was found.", "While one sign of carrier conducts, the coefficient depends on how the relaxation time changes with energy, and not on its length. The second set of values has scattering in proportion to the density of states, which in doped crystals missed measurements by more, nearly always falling short, and sometimes had the wrong sign. Among undoped semimetals it had the measured sign in CoSi, NbP, NbAs, TaAs and ScAs, but on r²SCAN's bands not in Fe₂VAl.", "Doping only moves the Fermi level in the static crystal's bands, which is crude at 10²¹ per cm³. Phonon drag and polarons are left out, and whether the crystal can be so doped or so heated isn't calculated."], "caution": "Some of these results are doubtful; see the notes after them.", "values": {"seebeck_coefficient_microvolt_per_K": null}, "structure": {"cell": {"a": 6.421}, "sites": [["Mg", "4a", 0, 0, 0], ["Ag", "8c", 0.25, 0.25, 0.25], ["Zn", "4b", 0.5, 0.5, 0.5]], "relaxed_in": "r²SCAN", "starting_structure": "a measured one from the Crystallography Open Database"}, "ground_state": {"method": "r²SCAN", "program": "dft", "energy_above_hull_meV_per_atom": 4, "magnetic_order": "none"}, "notes_on_the_results": {"notes": ["The fit to HSE06's levels misses by more than our check allows. The interpolation misses further points by about 20 meV, which is more than our check allows. So the figures are only a guide, and aren't counted as this crystal's values.", "The bands are r²SCAN's, corrected by a fit to HSE06's own levels at 70 k-points. Near the edges the fit misses a point that is left out of it by about 121 meV, on average.", "The bands have an overlap of 6.45 eV, against an overlap of 5.91 eV in r²SCAN with spin–orbit coupling. A narrow gap or an overlap can change much with the method, and these results with it.", "Within 0.3 eV of their top, the valence bands have maxima at Γ (one valley).", "BoltzTraP2 interpolated the bands from 650 k-points that symmetry leaves distinct, and misses further points in and around the overlap by about 20 meV.", "If the real crystal has a gap, even HSE06 may leave it too narrow or closed, since the structure was relaxed without one, which can move the bonds that set it.", "The undoped crystal's own electrons and holes change the coefficient by 10 μV/K or more up to 10²¹ per cm³ at 300 K, up to 10²¹ at 600 K and up to 10²¹ at 900 K, and the second set's often at heavier doping and lower temperature too. Those values hang on the overlap, and on giving electrons and holes the same relaxation time.", "The undoped values hang on the overlap, and the coefficient above all on the assumption that electrons and holes have the same relaxation time. At 300, 600 and 900 K the two sets disagree even in its sign, so the bands alone don't settle it.", "The highest power factor is sought among the dopings of 10¹⁷ to 10²¹ per cm³ that give the coefficient the carriers' own sign, and leave the Fermi level within 0.5 eV of the overlap. At 600 and 900 K it is still rising at one of those limits. At 300, 600 and 900 K its coefficient is under 100 μV/K in size, so the carriers' own conduction of heat would leave a poor thermoelectric."]}, "run_times": {"this_property": ["r²SCAN+SOC single point with band energies, 4 runs (4 atoms, 9×9×9 k-mesh): from 11 s (bands at 10 k-points) to 15 s (bands at 30 k-points) on 4 vCPUs (AMD EPYC), summing to 52 s.", "r²SCAN+SOC single point with band energies, 5 runs (4 atoms, 9×9×9 k-mesh): from 10 s (bands at 136 k-points) to 13 s (bands at 127 k-points) on 16 vCPUs (AMD EPYC), summing to 60 s.", "Gaussian-process model of a hybrid's correction to the bands, 5 runs: 2 to 3 s each on 4 vCPUs (AMD EPYC), summing to 13 s.", "HSE06+SOC single point with band energies, 4 runs (4 atoms, 5×5×5 k-mesh, light settings): from 85 s (bands at 8 k-points) to 4.0 min (bands at 20 k-points) on 16 vCPUs (AMD EPYC), summing to 12 min.", "BoltzTraP2, band interpolation and Boltzmann transport (4 atoms, 7 bands, 650 irreducible k-points): 37 s on 4 vCPUs (AMD EPYC).", "BoltzTraP2, band interpolation and search for valleys (4 atoms, 7 bands, 650 irreducible k-points): 32 s on 4 vCPUs (AMD EPYC).", "Together these used 3.6 vCPU-hours."]}}